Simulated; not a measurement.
{"formula": "BiCuOSe", "space_group": "P4/nmm", "property": "point defect", "of": {"defect": "Mg on Cu's site"}, "method": {"name": "r²SCAN supercell at one k-point, searched from several starting structures in PBEsol, corrected for its size, and set against HSE06's band edges", "program": "VASP 6.6.1, with our DFT code for the band edges and the permittivity, and pydefect 0.10.1 for the correction"}, "notes": ["Charges from +1 to −1 were calculated, in a supercell of 64 atoms whose images lie 11.1 Å apart. There, at one mean-value k-point, away from Γ, VASP relaxed ten defect structures with PBEsol, and then, with r²SCAN, the best at each charge that the defect held. A relaxation stops, often at its first step in the second functional, once it is predicted to gain under 4 meV more in the first or 8 meV in the second, and that gain is counted. One that runs out of steps may have up to 50 meV left. The size correction (after Kumagai and Oba) uses a static permittivity of 40 to 136 by axis.", "O₂ is taken as no richer than at 1000 K and 1 bar, and all else is at 0 K.", "Only the nearest neighbours are listed, so longer bonds may be left out.", "The remaining notes are on the crystal's structure and ground state.", "The ground state's two gaps alone don't show whether spin–orbit coupling has inverted the bands.", "r²SCAN puts Cu's and Ag's filled d levels too high, so such a compound's gap is typically 0.6 to 1.1 eV too narrow, and can close.", "With spin–orbit coupling a gap in r²SCAN is usually too narrow, unless the bands are inverted, so it needn't be nearer the real one than the gap without."], "caution": "Some of these results are doubtful; see the notes after them.", "values": {"host_band_gap_eV": 1.13, "stable_charges": [1, 0], "transition_levels": [{"charges": "+1/0", "above_valence_band_eV": 1.13, "below_conduction_band_eV": 0.0, "kind": "shallow donor"}], "formation_energy_with_fermi_level_at_valence_band_top_eV": {"+1": 1.41, "0": 2.54}, "formation_energy_with_fermi_level_in_mid_gap_eV": 1.98, "growth_for_these_energies": {"favours_the_defect": "most", "chemical_potentials_from_elements_at_0_K_eV": {"Mg": -3.86, "Cu": 0.0}, "in_equilibrium_with": ["elemental Cu", "solid Bi₂O₂Se from the Materials Project", "solid Bi₂Se₃ from the Materials Project", "solid MgO from the Materials Project"]}}, "structure": {"origin_choice": 2, "cell": {"a": 3.916, "c": 9.035}, "sites": [["Bi", "2c", 0.25, 0.25, 0.3612], ["Cu", "2a", 0.75, 0.25, 0], ["O", "2b", 0.75, 0.25, 0.5], ["Se", "2c", 0.25, 0.25, 0.8276]], "relaxed_in": "r²SCAN", "starting_structure": "a calculated one from the Materials Project"}, "ground_state": {"method": "r²SCAN", "program": "our DFT code", "energy_above_hull_meV_per_atom": 0, "magnetic_order": "none"}, "notes_on_the_results": {"notes": ["Aligned by the mean electrostatic potential, HSE06's valence-band top lies 0.55 eV below r²SCAN's, and its conduction-band bottom 0.05 eV above r²SCAN's, whose gap is 0.54 eV with the supercell's settings. These values leave out spin–orbit coupling, which narrows the ground state's gap by 0.35 eV. Unless it is said below, a deep level stays put while those edges move, so its depth changes by that edge's shift.", "The level (+1/0) is shallow: no deeper state of its electron was found by a search that began in PBEsol, and a hydrogen-like model with a calculated band mass of 0.3 free-electron masses binds it by under 0.01 eV.", "At a charge of +1, it has 4 Se at 2.53 Å and 4 Cu at 2.91 Å, where Cu had 4 Se at 2.50 Å and 4 Cu at 2.77 Å.", "At a charge of −1 the extra electrons spread widely from each of the search's usual starting structures that settled in PBEsol, whose conduction band lies too low. So four distorted starting structures were relaxed again at a k-point where that band lies 0.61 eV higher. None gave a settled structure with those electrons localised in the gap. A DX centre isn't ruled out."], "on_the_method": {"known_error": "Twenty donors' levels were 0.15 eV from measured ones on average, but the seven deeper than 0.1 eV were 0.4 off and the worst 1.4; formation energies were 0.5 eV off for Schottky and Frenkel pairs, nearly all in halides, and a like calculation of neutral oxygen vacancies was 0.8 eV off."}}, "run_times": {"this_property": ["Our DFT code, r²SCAN single point (8 atoms, 64 k-points): 7 s on 4 vCPUs (Intel Xeon).", "Our DFT code, r²SCAN single point (8 atoms, 256 k-points): 6 s on 4 vCPUs (Intel Xeon).", "Our DFT code, HSE06 single point with band energies (8 atoms, 147 k-points, bands at 6 k-points): 1.7 min on 16 vCPUs (Intel Xeon).", "Our DFT code, r²SCAN single point with band energies (8 atoms, 128 k-points, bands at 4 k-points): 8 s on 4 vCPUs (Intel Xeon).", "Our DFT code, r²SCAN DFPT Γ-point phonons, permittivity and Born charges with their ground state (8 atoms, 256 k-points, 1,014-point k-mesh for the density and further k-points of its own for the field's response): 2.1 min on 4 vCPUs (AMD EPYC 9R45).", "Our DFT code, r²SCAN DFPT Γ-point phonons with their ground state (8 atoms, 1,152 k-points): 6 s on one H100 GPU.", "pydefect, finite-size charge corrections, 9 runs: 3 to 4 s each on 4 vCPUs (AMD EPYC), summing to 28 s.", "Its runs, timed or not, include those on the perfect crystal, and any on an element, but not those behind its hull of competing phases."]}}